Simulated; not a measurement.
{"what": "The least recoil energy that knocks CuH off a surface, as in sputtering and in the ion step of plasma atomic layer etching", "surface": "bare Cu(111), then modified (added H: 3 in the cell, or 4.6 per nm²)", "kick": "It's given to the group CuH, led by its Cu, with ligands that it shared with its neighbours, along the outward normal.", "series": "Other records change the material, its ending, the modifier, its coverage, the kicked atoms or the angle.", "method": "Born–Oppenheimer molecular dynamics in plane-wave PAW DFT, with r²SCAN in VASP, a cutoff of 400 eV and no dipole correction. It has a shifted 2×2 mesh, Gaussian smearing of 0.2 eV, whose free energy it follows, and the PAW files Cu and H.", "search": "The kicked atoms are given one common velocity, and the rest start still, at 0 K. Velocity Verlet moves them on VASP's forces, with no thermostat and a time step that keeps each move under about 0.1 Å. As bonds stretch, the electrons are solved again from spin-polarised starts, and a lower state is taken. A trial near the threshold then goes back to about where that state became the lower. The energy that it still gains is added to the outward motion of the kicked atoms and their ligands. A trial ends once the leading atom has turned back, or has come clear, with whatever it carries, by 2.5 Å more than the covalent radii's sum and at least 4 Å, or by 0.8 Å less once it's over the whole slab and pulled by under 0.2 eV/Å. One that does neither in 1.6 ps or 700 steps, or that nears the slab's next image, counts as not leaving. One that is clear counts as leaving if it has energy to spare. That is its kinetic energy along the normal, less the binding that remains and the numerical drift of the total energy, of which a hot molecule, or one with atoms that weren't kicked, is charged only its rise's share. The binding comes from the slab and the fragment calculated apart, each neutral and as it stands. Kicks are tried until one that takes it off and one that doesn't lie within 6%. That assumes that a stronger kick never does less, which can fail where the atom runs into others or can take them with it. Where that seemed likely, a weaker kick was tried too.", "limits": "This is one site and one direction, and counts only the first flight. What leaves is taken to be neutral, and the electrons stay in their lowest state that was found. Their total spin is free to change, which a real flight may be too quick for, and would then cost more. There are no vibrations, which would spread the threshold, and no spin–orbit coupling, which would lower it for a heavy open-shell atom. It isn't the ion energy at which sputtering begins, since an ion passes on only part of its energy, and that has to be turned outwards.", "check_against_measurements": "Three thresholds in r²SCAN were checked against electron-beam damage. A threshold's largest part is the energy to free an atom, which was checked by 24 elements' cohesive energies, without zero-point or spin–orbit terms. In r²SCAN those are a mean of 0.36 eV (6%) off, and the differences between elements 0.51 eV (25%), of which 94% have the right sign. The three thresholds meet the marks that were set beforehand, but those differences miss theirs, of 20%, so a comparison between elemental solids is rough. Cu's own cohesive energy is 3.86 eV, 10.7% over the measured one (Kittel, 2005). Its bonds to other elements weren't checked.", "slab": "Cu₆₀H₃, over 66 Å². The slab was cut from the bulk crystal, with 5 atomic layers. The lowest 2 are held at the bulk's places. The modified layer is the lowest, in r²SCAN+rVV10 in our DFT code, of those that learned potentials proposed after 8,554 trial structures. A plasma leaves a layer that is less ordered, and often thicker. Its lattice is r²SCAN+rVV10's, from our DFT code. Its free atoms were relaxed in r²SCAN in VASP, to a largest force of 0.03 eV/Å.", "threshold_in_r²SCAN": {"eV": 5.1, "between_eV": [5.09, 5.276], "found": "where the spare energy vanishes, by interpolation", "the_Cu_leaves_just_above_it_as": "CuH"}, "the_kicked_atoms": {"about": "In r²SCAN, before the kick. Bonds are judged by distance, up to 1.25 times the covalent radii's sum, but none is counted between a compound's cations, and only one for an H on a non-metal. Bader's charges scatter by about 0.1 e between like atoms.", "kicked_mass_Da": 64.6, "depth_of_the_Cu_under_the_highest_atom_Å": 0.91, "bonds_to_the_rest_Å": {"Cu–Cu": [2.51, 2.51, 2.51, 2.52, 2.54, 2.55, 2.58, 2.6, 2.62], "Cu–H": [1.74], "H–Cu": [1.72, 1.72]}, "bonds_within_the_group_Å": {"Cu–H": [1.74]}, "in_the_way": "Going straight, a kicked Cu would pass 1.50 Å from H 60. They're 1.73 Å apart at rest, and their covalent radii sum to 1.63. That atom is carried off too.", "Bader_charges_e": {"the_kicked_Cu": 0.17, "the_whole_group": -0.1, "mean_of_the_atoms_that_hold_it": {"Cu": 0.04, "H": -0.26}}}, "frozen_removal_energy": {"about": "The energy to take the kicked atoms far away with every atom frozen, theirs and the slab's, as single points on the r²SCAN structure. The slab and the free atoms are each neutral, and each the lowest that a few starting spins led to. The other methods start from r²SCAN's electronic states, and only rVV10 has long-range dispersion. Nothing relaxes, so it's more than a desorption energy.", "eV": {"r²SCAN": 5.01, "r²SCAN+rVV10": 5.31, "PBEsol": 5.21, "RPBE": 3.59}, "the_methods": "agree that it costs energy", "spread_eV": 1.72, "spread_%_of_r²SCAN's": 34.3, "moments_in_r²SCAN_μB": {"free CuH": 0, "the slab that is left": 0.0}}, "trials_in_r²SCAN": [{"kick_eV": 4.571, "outcome": "the Cu turned back", "after_fs": 237, "steps_calculated": 116, "highest_rise_of_the_group's_centre_Å": 3.28, "drift_of_the_total_energy_%_of_the_kick": 1.2}, {"kick_eV": 4.911, "outcome": "the Cu turned back", "after_fs": 248, "steps_calculated": 124, "highest_rise_of_the_group's_centre_Å": 3.42, "gained_by_changes_of_spin_state_eV": 0.03, "drift_of_the_total_energy_%_of_the_kick": 0.6}, {"kick_eV": 5.09, "outcome": "CuH comes clear, but would fall back", "kicked_atoms_that_the_Cu_left_behind": ["H"], "after_fs": 193, "steps_calculated": 112, "highest_rise_of_the_group's_centre_Å": 3.92, "kinetic_energy_along_the_normal_eV": 0.18, "binding_that_remains_eV": 0.14, "spare_eV": -0.01, "drift_of_the_total_energy_%_of_the_kick": 2.3}, {"kick_eV": 5.276, "outcome": "CuH leaves", "kicked_atoms_that_the_Cu_left_behind": ["H"], "after_fs": 173, "steps_calculated": 94, "highest_rise_of_the_group's_centre_Å": 4.0, "kinetic_energy_along_the_normal_eV": 0.48, "binding_that_remains_eV": 0.15, "spare_eV": 0.29, "drift_of_the_total_energy_%_of_the_kick": 1.7}, {"kick_eV": 6.09, "outcome": "CuH leaves", "kicked_atoms_that_the_Cu_left_behind": ["H"], "after_fs": 131, "steps_calculated": 65, "highest_rise_of_the_group's_centre_Å": 3.88, "kinetic_energy_along_the_normal_eV": 1.38, "binding_that_remains_eV": 0.17, "spare_eV": 1.17, "drift_of_the_total_energy_%_of_the_kick": 1.1}, {"kick_eV": 6.425, "outcome": "CuH leaves", "kicked_atoms_that_the_Cu_left_behind": ["H"], "after_fs": 123, "steps_calculated": 65, "highest_rise_of_the_group's_centre_Å": 3.89, "kinetic_energy_along_the_normal_eV": 1.66, "binding_that_remains_eV": 0.17, "spare_eV": 1.42, "drift_of_the_total_energy_%_of_the_kick": 1.7}, {"kick_eV": 7.317, "outcome": "CuH leaves", "after_fs": 127, "steps_calculated": 81, "highest_rise_of_the_group's_centre_Å": 4.21, "kinetic_energy_along_the_normal_eV": 1.54, "binding_that_remains_eV": 0.12, "spare_eV": 1.34, "drift_of_the_total_energy_%_of_the_kick": 1.1}], "the_slowest_flight_that_left": {"about": "In r²SCAN, after the kick of 5.276 eV. The rise, the kinetic energy and the pull are along the normal, for the centre of mass of the kicked atoms with any ligands that hung on them, less any that have broken away. Their moment is that within the PAW spheres, which hold only part of it.", "columns": ["fs", "rise_Å", "kinetic_energy_eV", "the_cell's_potential_energy_eV", "pull_back_eV_per_Å", "moment_μB"], "rows": [[13.99, 0.55, 4.84, 0.28, 0.82, 0.0], [27.17, 1.04, 4.5, 0.78, 0.76, 0.0], [40.34, 1.5, 3.85, 1.45, 1.88, 0.0], [57.94, 2.05, 2.66, 2.44, 2.15, 0.0], [75.54, 2.5, 1.79, 3.4, 1.9, 0.0], [102.15, 3.02, 0.85, 4.2, 0.22, 0.0], [136.3, 3.51, 0.55, 4.49, 0.99, 0.0]], "hardest_pull_eV_per_Å": 2.28, "at_a_rise_of_Å": 1.93, "as_CuH_comes_clear": {"angle_from_the_normal_deg": 10, "kinetic_energy_of_its_sideways_motion_eV": 0.01, "kinetic_energy_of_its_rotation_and_vibration_eV": 0.16, "kinetic_energy_of_the_slab_eV": 0.31, "largest_move_of_an_atom_of_the_slab_Å": 1.07}}, "tests_of_the_method": {"The frozen removal energy in r²SCAN on a shifted 4×4 mesh": {"eV": 5.11, "difference_eV": 0.1, "difference_%": 1.9}}, "structure": {"about": "In Å, with atoms counted from 0.", "cell": [[8.721, 0.0, 0.0], [-4.36, 7.553, 0.0], [0.0, 0.0, 23.2]], "symbols": ["Cu", "Cu", "Cu", "Cu", "Cu", "Cu", "Cu", "Cu", "Cu", "Cu", "Cu", "Cu", "Cu", "Cu", "Cu", "Cu", "Cu", "Cu", "Cu", "Cu", "Cu", "Cu", "Cu", "Cu", "Cu", "Cu", "Cu", "Cu", "Cu", "Cu", "Cu", "Cu", "Cu", "Cu", "Cu", "Cu", "Cu", "Cu", "Cu", "Cu", "Cu", "Cu", "Cu", "Cu", "Cu", "Cu", "Cu", "Cu", "Cu", "Cu", "Cu", "Cu", "Cu", "Cu", "Cu", "Cu", "Cu", "Cu", "Cu", "Cu", "H", "H", "H"], "positions": [[-1.454, 2.518, 2.0], [-1.454, 5.035, 2.0], [-3.634, 6.294, 2.0], [0.727, 1.259, 2.0], [0.727, 3.776, 2.0], [2.907, 0.0, 2.0], [2.907, 2.518, 2.0], [2.907, 5.035, 2.0], [0.727, 6.294, 2.0], [5.087, 1.259, 2.0], [5.087, 3.776, 2.0], [7.267, 0.0, 2.0], [-0.727, 1.259, 4.056], [-0.727, 3.776, 4.056], [-2.907, 5.035, 4.056], [1.454, 0.0, 4.056], [1.454, 2.518, 4.056], [-0.727, 6.294, 4.056], [3.634, 1.259, 4.056], [3.634, 3.776, 4.056], [1.454, 5.035, 4.056], [5.814, 0.0, 4.056], [5.814, 2.518, 4.056], [3.634, 6.294, 4.056], [0.0, -0.001, 6.12], [0.001, 2.518, 6.12], [-2.183, 3.771, 6.114], [-2.185, 6.294, 6.104], [2.178, 1.255, 6.117], [0.004, 5.031, 6.108], [4.361, -0.002, 6.117], [4.359, 2.516, 6.114], [2.18, 3.771, 6.139], [2.175, 6.288, 6.108], [6.538, 1.26, 6.105], [4.358, 5.031, 6.116], [-3.636, 6.29, 8.206], [0.72, 1.255, 8.198], [-1.453, 2.515, 8.2], [-1.444, 5.047, 8.147], [2.906, -0.014, 8.191], [0.722, 3.778, 8.198], [0.724, 6.294, 8.21], [5.093, 1.255, 8.192], [2.915, 2.499, 8.2], [2.908, 5.043, 8.196], [7.244, -0.001, 8.155], [5.093, 3.776, 8.195], [-2.902, 5.039, 10.253], [1.445, 0.01, 10.223], [-0.742, 1.254, 10.26], [-0.731, 3.777, 10.259], [-0.723, 6.285, 10.347], [1.45, 2.507, 10.23], [1.474, 4.993, 10.228], [5.812, -0.011, 10.35], [3.633, 1.251, 10.27], [3.638, 3.77, 10.227], [3.628, 6.295, 10.254], [5.805, 2.523, 10.224], [-1.483, 4.996, 11.224], [-0.014, 7.587, 11.256], [2.936, 7.532, 11.224]], "held_atoms": [0, 1, 2, 3, 4, 5, 6, 7, 8, 9, 10, 11, 12, 13, 14, 15, 16, 17, 18, 19, 20, 21, 22, 23], "kicked_atoms": [52, 61], "direction_of_the_kick": [0, 0, 1], "moves_of_over_0.2_Å_by_the_end_of_the_trial_at_5.276_eV": {"Cu 52": [-0.09, -0.1, 4.03], "H 60": [0.09, 0.17, 2.26], "H 61": [0.53, 0.92, 0.17]}}, "run_times": ["r²SCAN relaxation in VASP, 2 runs (63 atoms): 1,901 to 3,633 s each on 32 vCPUs (AMD EPYC).", "single point in VASP (r²SCAN), 9 runs (61 to 63 atoms): 167 to 936 s each on 32 vCPUs (AMD EPYC, Intel Xeon).", "single points of a free atom or molecule in VASP, in several spin states (r²SCAN), 6 runs (2 atoms): 70 to 98 s each on 16 vCPUs (AMD EPYC, Intel Xeon).", "a leg of a r²SCAN trajectory in VASP, 16 runs (63 atoms): 470 to 9,064 s each on 32 vCPUs (AMD EPYC, Intel Xeon).", "single points in VASP (r²SCAN, r²SCAN+rVV10, PBEsol, RPBE), 2 runs (61 to 63 atoms): 363 to 391 s each on 32 vCPUs (AMD EPYC, Intel Xeon).", "single points of a free atom or molecule in VASP, in several spin states (r²SCAN, r²SCAN+rVV10, PBEsol, RPBE) (2 atoms): 96 s on 16 vCPUs (AMD EPYC).", "r²SCAN single point in VASP, with Bader's charges by critic2 (63 atoms): 386 s on 32 vCPUs (AMD EPYC)."]}